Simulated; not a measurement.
{"formula": "Cu(NH3)2Br", "space_group": "C2/c", "property": "electric field gradients and quadrupole couplings", "method": {"name": "r²SCAN+rVV10", "program": "dft", "known_error": "In our tests on 74 crystals, 83 quadrupole couplings of various elements lay typically 10% from the measured ones, and within 25% four times in five, though small ones can be far off."}, "notes": ["The gradients are for atoms at rest. Vzz is the tensor's principal value of largest size. A coupling is the size of eQVzz/h, for the isotope's tabulated quadrupole moment Q (Stone, IAEA, INDC(NDS)-0833, 2021). A site's number counts its element's sites in the structure's order.", "Our tests had no ²H, and no ¹⁴N in a molecule. Where water or a CH₃, NH₃ or NH₄ group turns, a measured coupling is an average, and can be far smaller.", "The remaining notes are on the crystal's structure and ground state.", "r²SCAN+rVV10 puts Cu's and Ag's filled d levels too high, so such a compound's gap is typically 0.6 to 1.1 eV too narrow, and can close."], "caution": "Some of these results are doubtful; see the notes after them.", "values": {"sites": {"Cu": {"Vzz_1e21_V_per_m2": -12.7, "asymmetry": 0.23, "Vzz_axis": "towards a neighbouring N", "isotope": "63Cu", "quadrupole_coupling_size_MHz": 67.5, "highest_NQR_line_MHz": 34.0}, "N": {"Vzz_1e21_V_per_m2": -4.34, "asymmetry": 0.11, "isotope": "14N", "quadrupole_coupling_size_MHz": 2.14, "highest_NQR_line_MHz": 1.67}, "H1": {"Vzz_1e21_V_per_m2": 3.32, "asymmetry": 0.07, "isotope": "2H", "quadrupole_coupling_size_MHz": 0.23, "highest_NQR_line_MHz": 0.177}, "H2": {"Vzz_1e21_V_per_m2": 3.17, "asymmetry": 0.07, "isotope": "2H", "quadrupole_coupling_size_MHz": 0.219, "highest_NQR_line_MHz": 0.168}, "H3": {"Vzz_1e21_V_per_m2": 3.19, "asymmetry": 0.07, "isotope": "2H", "quadrupole_coupling_size_MHz": 0.22, "highest_NQR_line_MHz": 0.169}, "Br": {"Vzz_1e21_V_per_m2": 3.71, "asymmetry": 0.94, "isotope": "79Br", "quadrupole_coupling_size_MHz": 27.7, "highest_NQR_line_MHz": 15.7}}}, "structure": {"cell": {"a": 6.652, "b": 12.671, "c": 5.655, "beta": 114.31}, "sites": [["Cu", "4a", 0, 0, 0], ["N", "8f", 0.1731, 0.1236, 0.0924], ["H", "8f", 0.0856, 0.1915, 0.0773], ["H", "8f", 0.216, 0.3806, 0.7172], ["H", "8f", 0.2383, 0.3689, 1.0181], ["Br", "4e", 0, 0.3701, 0.25]], "relaxed_in": "r²SCAN+rVV10", "starting_structure": "a measured one from the Crystallography Open Database"}, "ground_state": {"method": "r²SCAN+rVV10", "program": "dft", "energy_above_hull_meV_per_atom": 21, "magnetic_order": "none"}, "notes_on_the_results": {"notes": ["By Löwdin's projections, Cu's d orbitals hold 9.73 electrons, and dxy + dx²−y² − (dxz + dyz)/2 − dz² is +0.24, with z along the axis of Vzz. These counts move charge from anions to cations, so they compare only between sites with like neighbours, and to about 0.03 electron. A positive imbalance makes Vzz more positive, but uneven p orbitals, which aren't counted, often outweigh it.", "Where the asymmetry is near 1, Vzz's sign and axis say little."]}, "run_times": {"this_property": ["r²SCAN+rVV10 single point with electric field gradients (20 atoms, 192 k-points): 7 s on 16 vCPUs (AMD EPYC).", "r²SCAN+rVV10 single point (20 atoms, 192 k-points): 10 s on 16 vCPUs (AMD EPYC).", "Together these used 4.5 vCPU-minutes."]}}